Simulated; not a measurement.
{"formula": "Na4SnO4", "space_group": "P-1", "property": "dielectric response", "method": {"name": "r²SCAN perturbation theory, at 0 K", "program": "dft", "known_error": "In our tests against measurements, in r²SCAN, electronic permittivities of main-group and closed-shell compounds were typically 4% too high (65 crystals), and static ones under 20 were 4% off (85, mostly measured at room temperature)."}, "notes": ["The indices and the reflectance, at normal incidence, hold well below the gap and above the vibrations, and the polarisability is by Clausius and Mossotti's relation. A single permittivity is a mean over directions, and the single index and the reflectance follow from the mean electronic permittivity. The principal indices are listed lowest first, and the birefringence is their spread.", "Tensors have x along a and y in the plane of a and b, and a Born tensor is that of the atom at its site's listed position, with a row for each direction of the field. An element's sites are numbered in the structure's order.", "The listed frequencies are harmonic, at Γ and transverse, with each degenerate set given once. Stability away from Γ wasn't calculated.", "The values leave out spin–orbit coupling.", "The remaining notes are on the crystal's structure and ground state.", "The gap in r²SCAN is typically 20 to 30% too narrow, by our tests."], "structure": {"cell": {"a": 5.859, "b": 5.871, "c": 8.818, "alpha": 82.22, "beta": 71.16, "gamma": 68.53}, "sites": [["Na", "2i", 0.0195, 0.2644, 0.4359], ["Na", "2i", 0.112, 0.7205, 0.1956], ["Na", "2i", 0.255, 0.2433, 0.0076], ["Na", "2i", 0.4379, 0.2485, 0.596], ["Sn", "2i", 0.3405, 0.7212, 0.7648], ["O", "2i", 0.1244, 0.517, 0.8045], ["O", "2i", 0.2012, 0.986, 0.6201], ["O", "2i", 0.3221, 0.4797, 0.372], ["O", "2i", 0.3506, 0.8401, 0.9573]], "relaxed_in": "r²SCAN", "starting_structure": "a measured one from the Crystallography Open Database"}, "values": {"static_permittivity": 6.58, "electronic_permittivity": 2.79, "ionic_permittivity": 3.79, "refractive_index": 1.67, "principal_refractive_indices": [1.658, 1.665, 1.687], "birefringence": 0.029, "reflectance_below_the_gap": 0.063, "electronic_polarisability_Å3_per_formula_unit": 11.9, "static_permittivity_tensor": [[6.61, -0.32, 0.25], [-0.32, 6.96, -0.25], [0.25, -0.25, 6.17]], "electronic_permittivity_tensor": [[2.76, 0, 0.02], [0, 2.78, 0.02], [0.02, 0.02, 2.83]], "born_charges_e": [{"site": "Na1", "mean": 1.07, "tensor": [[1.17, -0.06, 0.09], [-0.1, 0.97, 0], [0.06, -0.04, 1.06]]}, {"site": "Na2", "mean": 1.02, "tensor": [[1.02, -0.07, 0.01], [-0.07, 1.06, 0.01], [-0.07, -0.04, 0.97]]}, {"site": "Na3", "mean": 1.0, "tensor": [[1.05, 0.02, -0.08], [0.03, 1.02, -0.05], [0.06, 0.05, 0.94]]}, {"site": "Na4", "mean": 0.97, "tensor": [[0.84, 0.12, -0.01], [0.15, 1.03, 0.06], [-0.05, 0.03, 1.05]]}, {"site": "Sn", "mean": 2.7, "tensor": [[2.57, 0, 0.02], [0.02, 2.66, 0.04], [0.03, 0.03, 2.88]]}, {"site": "O1", "mean": -1.67, "tensor": [[-1.89, -0.39, 0.15], [-0.39, -1.64, 0.07], [0.2, 0.13, -1.49]]}, {"site": "O2", "mean": -1.7, "tensor": [[-1.45, 0.14, -0.17], [0.21, -1.92, 0.37], [-0.13, 0.3, -1.74]]}, {"site": "O3", "mean": -1.7, "tensor": [[-1.75, 0.32, 0.24], [0.23, -1.63, -0.32], [0.21, -0.23, -1.74]]}, {"site": "O4", "mean": -1.69, "tensor": [[-1.56, -0.09, -0.25], [-0.08, -1.57, -0.18], [-0.31, -0.24, -1.94]]}], "infrared_active_frequencies_cm-1": [110, 145, 147, 160, 166, 179, 189, 197, 212, 223, 228, 235, 252, 255, 270, 286, 296, 306, 322, 356, 600, 616, 648, 671], "permittivity_that_each_adds": [0.55, 0.01, 0.02, 0.01, 0.06, 0.16, 0.16, 0.11, 0.12, 0.03, 0.25, 0.06, 0.17, 0.2, 0.11, 0.21, 0.51, 0.42, 0.09, 0.13, 0.15, 0.14, 0.11, 0.01], "other_optical_frequencies_cm-1": [87, 103, 115, 127, 138, 152, 168, 185, 190, 200, 208, 219, 237, 239, 247, 269, 275, 280, 302, 310, 317, 324, 381, 603, 630, 662, 672], "highest_polar_longitudinal_frequency_cm-1": 703}, "ground_state": {"method": "r²SCAN", "program": "dft", "energy_above_hull_meV_per_atom": 26, "magnetic_order": "none"}, "notes_on_the_results": {"notes": ["Of the 3.79 that the ions add to the mean permittivity, 0.55 comes from the vibration at 110 cm⁻¹ (kinetic energy 56% Na and 44% O), 0.51 from that at 296 cm⁻¹ (82% O and 12% Na) and 0.42 from that at 306 cm⁻¹ (63% O and 33% Na). The polar vibrations' mean frequency, weighted by what each adds and taken over inverse squares, is 201 cm⁻¹.", "The lowest optical vibration's kinetic energy is 66% Sn, 18% O and 16% Na, and the highest one's 88% O and 12% Sn.", "The structure's symmetry forbids piezoelectricity."]}, "run_times": {"this_property": ["r²SCAN DFPT Γ-point phonons, permittivity and Born charges with their ground state (18 atoms, 60 k-points, further k-points of its own for the field's response): 94 s on 16 vCPUs (Intel Xeon)."]}}